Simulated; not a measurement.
{"material": "amorphous Hf₇₆La₁₄Al₁₀ oxide", "nominal_atomic_percent": {"Al": 3.47, "Hf": 26.39, "La": 4.86, "O": 65.28}, "how_its_cells_were_made": "The learned potential PET-MAD-S 1.6 cooled 6 melts of about 98 atoms (starting temperature 4300 to 4500 K) at 94 to 99 K/ps, with its pressure corrected to DFT's, to 45% of their starting temperature, and then to 300 K in a few ps. VASP, in r²SCAN+rVV10 without spin, then relaxed each glass's atoms and volume at 0 K. Springs kept the hot anions from pairing. So fast a quench leaves more disorder than a real glass has, and the composition may really crystallise or unmix.", "cell": "Number 3 of 6. One cell's values scatter about the glass's.", "atoms_in_the_cell": {"Al": 3, "Hf": 26, "La": 5, "O": 64}, "structure": {"method": "A learned potential's quench, last relaxed in r²SCAN+rVV10 by our DFT code.", "cubic_cell_side_angstrom": 10.859, "positions_angstrom": {"Al": [[5.16, 9.65, 2.33], [9.98, 0.39, 3.34], [9.76, 8.94, 1.44]], "Hf": [[6.11, 6.89, 3.66], [6.21, 6.68, 8.72], [1.83, 10.83, 1.68], [8.3, 5.07, 5.28], [5.01, 4.99, 6.18], [7.78, 2.8, 2.67], [4.41, 1.95, 4.02], [4.53, 1.82, 0.83], [1.54, 10.43, 5.4], [7.74, 4.15, 8.27], [5.11, 9.93, 10.15], [9.8, 7.88, 4.68], [4.48, 8.54, 6.84], [3.93, 7.22, 0.88], [7.69, 9.42, 7.63], [10.7, 10.22, 9.78], [9.75, 5.51, 2.25], [8.0, 0.89, 10.47], [2.33, 2.79, 6.14], [6.23, 4.86, 0.63], [2.37, 4.01, 2.36], [2.56, 0.55, 8.67], [1.76, 7.76, 9.34], [0.35, 5.09, 7.36], [9.28, 6.61, 10.06], [7.2, 10.32, 4.61]], "La": [[3.31, 4.51, 9.23], [2.33, 7.47, 4.06], [5.64, 1.59, 7.67], [0.18, 2.94, 0.02], [9.73, 1.46, 6.93]], "O": [[3.44, 8.66, 10.21], [9.48, 10.11, 8.1], [1.61, 6.57, 7.81], [9.55, 9.5, 3.11], [2.68, 3.36, 0.46], [9.94, 1.26, 9.58], [2.99, 3.58, 4.24], [9.02, 10.06, 0.23], [8.28, 1.01, 3.59], [1.82, 9.97, 3.43], [0.03, 6.9, 3.22], [4.0, 8.29, 2.68], [8.45, 9.0, 5.66], [6.36, 4.99, 4.56], [8.05, 7.69, 8.74], [7.5, 0.52, 6.39], [7.08, 5.83, 6.96], [5.47, 6.13, 1.97], [5.29, 3.39, 10.67], [1.29, 0.95, 7.06], [8.38, 3.45, 6.53], [4.08, 10.31, 7.92], [5.05, 6.15, 10.34], [9.04, 3.96, 3.78], [3.12, 1.83, 2.37], [8.21, 6.64, 3.85], [7.45, 5.43, 9.95], [10.09, 5.12, 0.29], [1.05, 3.91, 8.84], [7.62, 2.36, 9.02], [6.84, 10.7, 9.06], [10.63, 0.53, 4.95], [9.94, 6.14, 5.88], [1.5, 0.68, 10.44], [0.59, 9.38, 0.87], [5.64, 8.72, 0.78], [3.92, 10.6, 1.26], [0.46, 3.49, 6.17], [3.0, 1.07, 5.14], [3.31, 2.3, 7.88], [10.67, 7.96, 9.71], [1.44, 9.66, 8.61], [5.66, 4.14, 8.03], [3.0, 9.05, 5.74], [4.69, 6.88, 5.11], [7.83, 4.67, 1.75], [4.24, 0.98, 9.86], [5.12, 2.86, 5.66], [5.43, 0.18, 3.65], [6.25, 0.63, 0.63], [6.05, 9.33, 6.09], [9.11, 7.33, 1.12], [0.55, 8.64, 5.44], [0.19, 1.07, 2.12], [5.74, 8.58, 8.61], [6.55, 8.84, 3.32], [2.4, 6.37, 10.61], [0.45, 4.13, 2.29], [9.54, 5.17, 8.49], [8.6, 2.24, 1.0], [4.52, 6.58, 7.62], [5.73, 2.79, 2.46], [3.07, 4.61, 6.65], [2.9, 5.9, 2.28]]}}, "density": {"method": "The volume that VASP's r²SCAN+rVV10 gave after the learned potential's quench.", "known_error": "It was 4% from the measured density (root mean square) in 45 oxide glasses and dense films.", "g_per_cm3": 8.35}, "thermal_conductivity": {"method": "Calculated by the harmonic theory of Allen and Feldman, in r²SCAN+rVV10 without spin, by our plane-wave PAW DFT code. That relaxed the cell's atoms again at its volume, to 0.003 eV/Å, and found its force constants by perturbation theory, at 500 eV and Γ. They were interpolated to 4×4×4 wavevectors, with the long-ranged forces of the Born charges. A mode's diffusivity sums its couplings to the others by the heat flux, and we gave that sum's delta function a Gaussian's standard deviation of 1.1 meV, which is four spacings of the lower half of the modes. The modes have Bose–Einstein statistics, and the structure is frozen at every temperature. Anharmonicity, the long free paths of sound waves, any electrons' heat and a film's interfaces are left out.", "known_error": "It usually reads low, and it failed its check on films. For about 55 bulk oxide glasses at room temperature, it gave a median 0.8 of the measured value, and 0.65 to 1.1 for eight in ten. About a quarter of those were measured as diffusivities, which we multiplied by our own heat capacities. For 19 oxide and nitride films the median was 0.8 too, but that range was 0.5 to 1.6, and it predicted the changes between one laboratory's films no better than assuming none. In–Zn and In–Ga–Zn oxides read 0.45 to 0.75, and no oxide of Hf or Zr could be checked. Other temperatures are nearly unchecked, and the cold values can be much lower still, as Si₃N₄'s was at 100 K.", "at_300_k_w_per_m_k": 0.781, "along_x_y_and_z_at_300_k_w_per_m_k": [0.796, 0.77, 0.778], "by_temperature_w_per_m_k": {"100 K": 0.391, "150 K": 0.535, "200 K": 0.644, "250 K": 0.724, "300 K": 0.781, "400 K": 0.853, "500 K": 0.894, "600 K": 0.918}}, "dielectric_response": {"method": "Perturbation theory in r²SCAN+rVV10 by our DFT code, on a shifted 2×2×2 mesh, with the ions' part from the harmonic modes at Γ. One soft mode can dominate that part in a cell.", "known_error": "These weren't themselves checked against measurements. In 356 oxide cells both constants were a median 2% above those of a method in VASP, whose static constant erred by about 25% against measured oxides. That one was 1.6 to 1.8 times too high for five of nine films with much La or Zr, and only 0.4 to 0.6 of the four highest measured constants, those of Nb₂O₅, SrTa₂O₆, LaLuO₃ and a bismuth borate.", "electronic_dielectric_constant": 4.14, "static_dielectric_constant": 19.1, "mean_born_charges_e": {"Al": 2.97, "Hf": 4.87, "La": 4.22, "O": -2.45}}, "run_times": ["r²SCAN+rVV10 relaxation, perturbation theory with a field and Allen–Feldman sums in our DFT code (98 atoms): 860 s on 16 vCPUs (AMD EPYC)."]}